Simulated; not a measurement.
{"formula": "La4Zn3Si", "space_group": "P4/mmm", "property": "relaxed structure and formation energy", "method": {"name": "r²SCAN", "program": "dft", "known_error": "On alloys and other crystals with few anions or none in our tests, it missed measured formation enthalpies by 0.05 eV per atom and volumes by 1.5% on average. Its competing phases and elements may have used any of our builds. Put on one zero, their energies agreed within 0.13 meV per atom in nine of ten, but about one magnetic run in fifty ended in another state."}, "notes": ["A learned potential took the relaxation's first steps, and DFT finished it. No distortion of lower symmetry was looked for, except any that an order of spins or orbitals brings, so the crystal may be unstable against one.", "The hull is built from a list of measured and predicted phases of these elements, in the same method. Most of those were relaxed by a learned potential and then loosely by DFT, which in a few left the potential's cell as it was.", "The states at the Fermi level are averaged over about 0.1 eV.", "A label such as La1 counts that element's sites, in the structure's order.", "The formation energy is relative to double hcp La, hcp Zn and diamond Si.", "Our list of phases has no other structure of this formula, so none was compared."], "values": {"formation_energy_eV_per_atom": -0.386, "energy_above_hull_meV_per_atom": 78, "cohesive_energy_eV_per_atom": 3.49, "band_gap_eV": 0.0, "states_at_fermi_level_per_eV_per_atom": 0.95, "unenhanced_sommerfeld_coefficient_mJ_per_K2_per_mol_of_atoms": 2.24, "density_g_per_cm3": 6.13, "volume_Å3_per_atom": 26.43, "magnetic_order": "none", "dimensions_of_bonding": 3, "is_polar": false, "nearest_neighbours_Å": {"La–Si": 3.14, "La–Zn": 3.25}, "neighbours": {"La1": "8 Zn (4 at 3.25 and 4 at 3.26 Å) and 6 La (1 at 3.64 and 5 at 3.82 Å)", "La2": "4 Si at 3.14 Å, 6 La (1 at 3.20 and 5 at 3.82 Å) and 4 Zn at 3.37 Å", "Zn1": "8 La at 3.26 Å", "Zn2": "8 La (4 at 3.25 and 4 at 3.37 Å)", "Si": "8 La at 3.14 Å [cube]"}, "shortest_distances_of_other_pairs_Å": {"Zn–Zn": 3.62, "Zn–Si": 3.62, "Si–Si": 3.82}, "lowest_mixture_of_other_formulas": [{"formula": "LaZn", "space_group": "Pm-3m", "share_of_atoms": 0.583, "formation_energy_eV_per_atom": -0.329, "structure_is_from": "the Materials Project"}, {"formula": "La4Si3", "space_group": "I-43d", "share_of_atoms": 0.292, "formation_energy_eV_per_atom": -0.762, "structure_is_by_analogy": true}, {"formula": "LaZn2", "space_group": "Imma", "share_of_atoms": 0.125, "formation_energy_eV_per_atom": -0.4, "structure_is_from": "the Materials Project"}], "energy_above_that_mixture_meV_per_atom": 78}, "structure": {"cell": {"a": 3.82, "c": 14.486}, "sites": [["La", "2g", 0, 0, 0.1256], ["La", "2g", 0, 0, 0.3895], ["Zn", "1c", 0.5, 0.5, 0], ["Zn", "2h", 0.5, 0.5, 0.2499], ["Si", "1d", 0.5, 0.5, 0.5]], "relaxed_in": "r²SCAN", "before_relaxation": {"source": "a calculated one from the Alexandria database", "space_group": "P4/mmm", "cell": {"a": 3.806, "c": 14.59}, "sites": [["La", "2g", 0, 0, 0.1272], ["La", "2g", 0, 0, 0.3884], ["Zn", "1c", 0.5, 0.5, 0], ["Zn", "2h", 0.5, 0.5, 0.251], ["Si", "1d", 0.5, 0.5, 0.5]]}}, "notes_on_the_results": {"notes": ["No lower state came from starting with parallel or opposed spins. The first, coarse run had moments, which died in the relaxation."]}, "run_times": {"relaxation_and_ground_state": ["The learned potential PET-MAD, first guess at the structure, which DFT may not use (8 atoms): 14 s on 4 vCPUs (AMD EPYC).", "r²SCAN single point, 16 runs: from 8 s (8 atoms, 200 k-points, light settings) to 27 s (8 atoms, 200 k-points, spin-polarised, light settings) on 4 vCPUs, summing to 4.7 min.", "r²SCAN single point (16 atoms, 128 k-points, spin-polarised, light settings): 15 s on 16 vCPUs (AMD EPYC).", "r²SCAN relaxation, 2 runs (8 atoms, 196 k-points, spin-polarised, 7 steps): 18 s each on 16 vCPUs (AMD EPYC).", "r²SCAN single point with band energies (8 atoms, 200 k-points, bands at 123 k-points): 9 s on 16 vCPUs (AMD EPYC).", "Together these used 36 vCPU-minutes."]}}